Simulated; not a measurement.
{"formula": "KTcBr6Cl", "space_group": "P1", "property": "refractive index and optical absorption", "method": {"name": "r²SCAN+rVV10 by independent particles, moved to HSE06's gap, without excitons, local fields, phonons or spin–orbit coupling", "program": "dft", "known_error": "We have no test on magnets, and in our tests on 54 other crystals with direct gaps over 1.2 eV, it missed the refractive index measured below the gap by 3% on average."}, "notes": ["In a magnet one shift for all transitions is crude, and those within an ion's own shell, which colour many such crystals, are missing.", "The onsets share the error of HSE06's gap. In our one test on a magnet of a 4d or 5d metal HSE06's gap was about 2 eV wider than the measured one, and in 44 magnetic insulators of 3d metals it missed by 0.7 eV on average.", "The remaining notes are on the crystal's structure and ground state.", "Without a U, the gap in r²SCAN+rVV10 of a compound with moments on an open d shell can be several times too narrow.", "r²SCAN+rVV10 can choose the wrong magnetic order, or give one to a crystal that really has none."], "caution": "The crystal's structure or ground state is in some doubt; see the notes after the results.", "structure": {"cell": {"a": 7.138, "b": 6.922, "c": 7.464, "alpha": 65.52, "beta": 81.33, "gamma": 60.01}, "sites": [["K", "1a", 0, 0, 0], ["Tc", "1a", 0.3171, 0.4003, 0.7177], ["Br", "1a", 0.1082, 0.3036, 0.5693], ["Br", "1a", 0.0234, 0.5521, 0.9249], ["Br", "1a", 0.2062, 0.7969, 0.4357], ["Br", "1a", 0.4953, -0.0004, 1.0025], ["Br", "1a", 0.6541, 0.1714, 0.5519], ["Br", "1a", 0.5344, 0.5477, 0.8275], ["Cl", "1a", 0.5924, 0.3603, 0.198]], "relaxed_in": "r²SCAN+rVV10", "starting_structure": "a calculated one from the Alexandria database"}, "values": {"refractive_index_at_long_wavelengths": 2.29, "electronic_permittivity": 5.23, "refractive_index_at_589_nm": 2.67, "refractive_index_at_589_nm_by_polarisation": {"at 19° from a": 2.21, "at 49° from b": 2.26, "nearly perpendicular to the ab plane": 3.38}, "birefringence_at_long_wavelengths": 0.715, "birefringence_at_589_nm": 1.174, "abbe_number": null, "onset_of_direct_absorption_at_1_per_μm_eV": 2.33, "onset_above_band_gap_eV": 0.03, "onset_of_direct_absorption_at_10_per_μm_eV": 2.55, "direct_absorption_at_589_nm_per_μm": 0, "efficiency_of_an_ideal_solar_cell_0.5_μm_thick_by_direct_absorption_percent": 15.4}, "ground_state": {"method": "r²SCAN+rVV10", "program": "dft", "energy_above_hull_meV_per_atom": 103, "magnetic_order": "antiferromagnetic"}, "notes_on_the_results": {"notes": ["Every transition is moved up by 0.83 eV, which makes the least direct gap 2.31 eV, as in HSE06. That is also its band gap, to within 0.02 eV.", "The transition across r²SCAN+rVV10's least direct gap is weak: its Kane energy 2|p|²/m is 0.03 eV, as a mean over polarisations. No transition at that point up to 3.0 eV higher has a mean Kane energy of 1 eV.", "Some polarisation reaches 1 per μm at 2.31 eV, and at 2.43 eV all of them do, a spread of 0.13 eV. The first polarisation lies at 33° from c and the last at 32° from a, 76° apart.", "Up to 9 eV, the mean ε₂, smoothed by 0.1 eV, has a peak of 8.5 at 3.6 eV.", "The mean index rises by 0.6085 from 656 to 486 nm, for an Abbe number of 2.8, which doesn't count, since the crystal absorbs at or near those wavelengths.", "Sunlight (AM1.5G) offers 9.0 mA/cm² above the band gap of 2.30 eV, of which a film 500 nm thick on a mirror, with no reflection at its front, absorbs 8.4. With only the radiative loss of a perfect absorber with that gap, a film's efficiency would be 15.4%.", "The remaining notes are on the crystal's structure and ground state.", "The crystal's relaxation moved far from the starting structure."]}, "run_times": {"this_property": ["HSE06 single point with band energies (18 atoms, 18 k-points, bands at 8 k-points, spin-polarised): 35 s on 32 vCPUs (AMD EPYC).", "r²SCAN+rVV10 single point with independent-particle optics (18 atoms, 90 k-points, 183 bands, k·p interpolation between the k-points, spin-polarised): 99 s on 16 vCPUs (AMD EPYC).", "r²SCAN+rVV10 single point with independent-particle optics (18 atoms, 90 k-points, 1 k-point for the optics, 40 empty bands, spin-polarised): 53 s on 16 vCPUs (AMD EPYC).", "Together these used 59 vCPU-minutes."]}}